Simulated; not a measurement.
{"formula": "Y3CuGeS7", "space_group": "P6_3", "property": "electric field gradients and quadrupole couplings", "method": {"name": "r²SCAN", "program": "dft", "known_error": "In our tests on 74 crystals, 83 quadrupole couplings of various elements lay typically 10% from the measured ones, and within 25% four times in five, though small ones can be far off."}, "notes": ["The gradients are for atoms at rest. Vzz is the tensor's principal value of largest size. A coupling is the size of eQVzz/h, for the isotope's tabulated quadrupole moment Q (Stone, IAEA, INDC(NDS)-0833, 2021). A site's number counts its element's sites in the structure's order.", "The remaining notes are on the crystal's structure and ground state.", "r²SCAN puts Cu's and Ag's filled d levels too high, so such a compound's gap is typically 0.6 to 1.1 eV too narrow, and can close."], "structure": {"cell": {"a": 9.844, "c": 5.855}, "sites": [["Y", "6c", 0.1359, 0.3582, 0], ["Cu", "2a", 0, 0, 0.0673], ["Ge", "2b", "1/3", "2/3", 0.4185], ["S", "2b", "1/3", "2/3", 0.7929], ["S", "6c", 0.0987, 0.577, 0.2593], ["S", "6c", 0.1013, 0.2581, 0.5462]], "relaxed_in": "r²SCAN", "starting_structure": "a calculated one from the Materials Project"}, "values": {"sites": {"Y": {"Vzz_1e21_V_per_m2": -5.42, "asymmetry": 0.67}, "Cu": {"Vzz_1e21_V_per_m2": 9.16, "asymmetry": 0.0, "Vzz_axis": "along c", "isotope": "63Cu", "quadrupole_coupling_size_MHz": 48.7, "highest_NQR_line_MHz": 24.4}, "Ge": {"Vzz_1e21_V_per_m2": -1.87, "asymmetry": 0.0, "isotope": "73Ge", "quadrupole_coupling_size_MHz": 8.87, "highest_NQR_line_MHz": 1.48}, "S1": {"Vzz_1e21_V_per_m2": 13.7, "asymmetry": 0.0, "isotope": "33S", "quadrupole_coupling_size_MHz": 23.1, "highest_NQR_line_MHz": 11.5}, "S2": {"Vzz_1e21_V_per_m2": 13.1, "asymmetry": 0.1, "isotope": "33S", "quadrupole_coupling_size_MHz": 22.0, "highest_NQR_line_MHz": 11.0}, "S3": {"Vzz_1e21_V_per_m2": 2.67, "asymmetry": 0.74, "isotope": "33S", "quadrupole_coupling_size_MHz": 4.49, "highest_NQR_line_MHz": 2.44}}}, "ground_state": {"method": "r²SCAN", "program": "dft", "energy_above_hull_meV_per_atom": 0, "magnetic_order": "none"}, "notes_on_the_results": {"notes": ["By Löwdin's projections, Cu's d orbitals hold 9.75 electrons, and dxy + dx²−y² − (dxz + dyz)/2 − dz² is −0.10, with z along the axis of Vzz. These counts move charge from anions to cations, so they compare only between sites with like neighbours, and to about 0.03 electron. A positive imbalance makes Vzz more positive, but uneven p orbitals, which aren't counted, often outweigh it."]}, "run_times": {"this_property": ["r²SCAN single point with electric field gradients (24 atoms, 112 k-points): 13 s on 16 vCPUs (AMD EPYC).", "r²SCAN single point (24 atoms, 112 k-points): 19 s on 16 vCPUs (AMD EPYC).", "Together these used 8.5 vCPU-minutes."]}}